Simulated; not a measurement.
{"formula": "CuCo(PO4)2", "space_group": "P2_1/m", "property": "surface energy and band edges", "of": {"face": "(0 1 0)", "termination": "O, with O at 0.11 Å and CuCoP2O4 at 1.25 Å beneath it as cut"}, "method": {"name": "r²SCAN on a slab, with HSE06 for the band edges that are marked so", "program": "dft", "known_error": "Magnets with a gap are untested, and on ten faces of other crystals ionisation energies were on average 0.8 eV too low in r²SCAN and 0.4 eV off in HSE06, and up to 1.7 and 1.1 too low."}, "notes": ["The slab was started in the crystal's magnetic order, and no other was tried at the face.", "The moments are sizes, for each element's outermost atoms, however deep those lie. Each is within a sphere whose radius is about 0.4 of its atom's shortest bond, so a change in that bond at the face changes the value by that alone.", "The cut breaks 4.1 Co–O (1.91 Å) and 4.1 Cu–O (1.84 Å) bonds per nm², for the two new faces together.", "The slab's atoms weren't shaken in DFT, so any distortion that orders the orbitals at the face may have been missed. In our tests with a U on six faces whose ions have a choice of orbitals, shaking lowered two surface energies, by 12 and 23%.", "The slab is bare and stoichiometric. A learned potential (PET-OMat) chose its cut and starting positions, from which r²SCAN relaxed it, with its middle held. A reconstruction may have been missed.", "The remaining notes are on the crystal's structure and ground state.", "r²SCAN binds monovalent Cu in oxides too weakly against divalent Cu and the metal, by about 0.1 eV for each Cu atom in our test against measurement. So it makes Cu₂O unstable against CuO and Cu, though the real one is stable.", "r²SCAN can choose the wrong magnetic order, or give one to a crystal that really has none."], "caution": "Some of these results are doubtful; see the notes after them.", "values": {"surface_energy_J_per_m2": 0.5, "ionisation_energy_eV": 8.12, "electron_affinity_eV": 7.97, "ionisation_energy_hse06_eV": 9.22, "electron_affinity_hse06_eV": 7.91, "gap_at_face_eV": 0.15, "tensile_surface_stress_averaged_over_directions_N_per_m": 2.0, "outer_atoms_move_out_from_slab_middle_A": {"O": -0.36}, "moment_within_spheres_of_topmost_atoms_μB": {"Co": 2.8}, "their_moment_within_spheres_in_the_crystal_μB": {"Co": 2.92}}, "structure": {"cell": {"a": 4.881, "b": 5.857, "c": 9.987, "beta": 95.59}, "sites": [["Cu", "2e", 0.1432, 0.25, 0.1932], ["Co", "2e", 0.4425, 0.25, 0.7059], ["P", "2e", 0.6057, 0.25, 0.4009], ["P", "2e", 0.9508, 0.25, 0.892], ["O", "2e", 0.2511, 0.25, 0.8729], ["O", "2e", 0.289, 0.25, 0.3664], ["O", "2e", 0.6573, 0.25, 0.5532], ["O", "2e", 0.9031, 0.25, 0.0419], ["O", "4f", 0.2258, 0.5552, 0.1811], ["O", "4f", 0.2712, 0.5364, 0.6618]], "relaxed_in": "r²SCAN", "starting_structure": "a calculated one from the Alexandria database", "slab": {"atoms": 144, "thickness_A": 17.6, "surface_cell": {"a": 9.76, "b": 9.99, "gamma": 95.6}}}, "ground_state": {"method": "r²SCAN", "program": "dft", "energy_above_hull_meV_per_atom": 68, "magnetic_order": "antiferromagnetic"}, "notes_on_the_results": {"notes": ["In r²SCAN+U (U = 2.3 eV on Co) the crystal has a gap of 0.38 eV. Here it's relaxed and cut without the U, which our slabs keep only for closed shells, or for magnets with a clear gap. The slab's d or f electrons may still have settled in other orbitals than the crystal's, which isn't checked directly.", "The remaining notes are on the crystal's structure and ground state.", "Without a U, the gap in r²SCAN of a compound with moments on an open d shell can be several times too narrow."]}, "run_times": {"this_property": ["The learned potential PET-OMat, first guess at the structure, which DFT may not use (48 atoms): 10 s on 4 vCPUs (Intel Xeon).", "The learned potential PET-OMat, screening and relaxations of candidate slabs, 4 runs: from 3.7 min (at most 96 atoms, 1 face) to 19 min (at most 200 atoms, 9 faces) on 16 vCPUs (AMD EPYC), summing to 33 min.", "r²SCAN relaxation in a fixed cell, 6 runs (spin-polarised, cell with vacuum): from 1.9 min (96 atoms, 9 k-points, 7 steps) to 7.7 min (240 atoms, 4 k-points, 7 steps) on 16 vCPUs, summing to 34 min.", "r²SCAN single point, 12 runs (spin-polarised): from 46 s (96 atoms, 9 k-points, cell with vacuum) to 11 min (240 atoms, 9 k-points, cell with vacuum) on 16 vCPUs, summing to 42 min.", "r²SCAN single point with band energies, 5 runs (spin-polarised): from 25 s (48 atoms, 18 k-points, bands at 1 k-point) to 19 min (240 atoms, 9 k-points, bands at 14 k-points, cell with vacuum) on 16 vCPUs (Intel Xeon), summing to 39 min.", "HSE06 single point with band energies (48 atoms, 18 k-points, bands at 3 k-points, spin-polarised): 2.0 min on 32 vCPUs (Intel Xeon).", "HSE06 single point, 3 runs (spin-polarised, cell with vacuum): from 6.5 min (96 atoms, 4 k-points) to 31 min (96 atoms, 9 k-points) on 16 vCPUs, summing to 56 min.", "Together these used 56 vCPU-hours.", "These runs were for 3 cuts of its faces together."]}}